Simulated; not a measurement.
{"formula": "Y5Si4", "space_group": "P2_1/c", "property": "relaxed structure and formation energy", "method": {"name": "r²SCAN", "program": "dft", "known_error": "On alloys and other crystals with few anions or none in our tests, it missed measured formation enthalpies by 0.05 eV per atom and volumes by 1.5% on average. Its competing phases and elements may have used one too. Put on one zero, their energies agreed within 0.13 meV per atom in nine of ten, but about one magnetic run in fifty ended in another state."}, "notes": ["A learned potential took the relaxation's first steps, and DFT finished it. No distortion of lower symmetry was looked for, except any that an order of spins or orbitals brings, so the crystal may be unstable against one.", "The hull is built from a list of measured and predicted phases of these elements, in the same method. Most of those were relaxed by a learned potential and then loosely by DFT, which in a few left the potential's cell as it was.", "In our tests the cohesive energies of 22 transition metals missed by 0.4 eV per atom on average, and a compound carries its elements' errors in proportion.", "The states at the Fermi level are averaged over about 0.1 eV.", "A label such as Y1 counts that element's sites, in the structure's order.", "A crystal with this formula and space group has been made, but this one began from another, predicted structure, and needn't have the same arrangement of atoms.", "The formation energy is relative to hcp Y (ferromagnetic in r²SCAN, unlike the real metal; the moments lower it by about 40 meV per atom) and diamond Si."], "caution": "Some of these results are doubtful; see the notes after them.", "values": {"formation_energy_eV_per_atom": -0.831, "energy_above_hull_meV_per_atom": 18, "cohesive_energy_eV_per_atom": 5.19, "band_gap_eV": 0.0, "states_at_fermi_level_per_eV_per_atom": 0.6, "unenhanced_sommerfeld_coefficient_mJ_per_K2_per_mol_of_atoms": 1.41, "density_g_per_cm3": 4.39, "volume_Å3_per_atom": 23.43, "magnetic_order": "ferromagnetic", "kind_of_order_is_decided_in_this_method": false, "net_moment_μB_per_formula_unit": 1.23, "dimensions_of_bonding": 3, "is_polar": false, "nearest_neighbours_Å": {"Si–Si": 2.45, "Y–Si": 2.84}, "neighbours": {"Y1": "6 Si (2 at 2.99, 2 at 3.06 and 2 at 3.07 Å) and 8 Y at 3.36 to 3.56 Å", "Y2": "6 Si at 2.84 to 2.98 Å and 7 Y (2 at 3.36 to 3.39 and 5 at 3.81 to 3.88 Å)", "Y3": "7 Si (6 at 3.03 to 3.26 and 1 at 3.82 Å) and 7 Y at 3.53 to 3.88 Å", "Si1": "1 Si at 2.57 Å and 8 Y at 2.93 to 3.26 Å", "Si2": "1 Si at 2.45 Å and 8 Y (7 at 2.84 to 3.17 and 1 at 3.82 Å)"}, "lowest_mixture_of_other_formulas": [{"formula": "YSi", "space_group": "Cmcm", "share_of_atoms": 0.556, "formation_energy_eV_per_atom": -0.9, "structure_is_from": "the Materials Project"}, {"formula": "Y5Si3", "space_group": "P6_3/mcm", "share_of_atoms": 0.444, "formation_energy_eV_per_atom": -0.784, "structure_is_from": "the Materials Project"}], "energy_above_that_mixture_meV_per_atom": 18}, "measured": ["Measured on Y5Si4 (phase not stated): density 4.51 g/cm³ (X-ray)."], "structure": {"cell": {"a": 7.628, "b": 7.688, "c": 7.472, "beta": 105.73}, "sites": [["Y", "2a", 0, 0, 0], ["Y", "4e", 0.2583, 0.181, 0.7451], ["Y", "4e", 0.2974, 0.6819, 0.9083], ["Si", "4e", 0.0094, 0.6199, 0.1225], ["Si", "4e", 0.4169, 0.026, 0.1166]], "relaxed_in": "r²SCAN", "before_relaxation": {"source": "a calculated one from the Open Quantum Materials Database", "space_group": "P2_1/c", "cell": {"a": 7.652, "b": 7.701, "c": 7.415, "beta": 106.39}, "sites": [["Y", "2a", 0, 0, 0], ["Y", "4e", 0.2574, 0.1813, 0.7468], ["Y", "4e", 0.3003, 0.6816, 0.9124], ["Si", "4e", 0.0108, 0.6206, 0.1227], ["Si", "4e", 0.4195, 0.0281, 0.1231]]}}, "notes_on_the_results": {"notes": ["Another structure of this formula, one from the Materials Project in space group P2_1/c too but with its atoms arranged differently, lies 6 meV per atom below the crystal. That structure has a formation energy of −0.837 eV per atom and 23.5 Å³ per atom, and is listed with 36 atoms in its primitive cell. On its own mesh of k-points, that structure's gap is zero in r²SCAN.", "The magnetic order is undecided, since a rougher run with opposed spins, which are slight within the atomic spheres, ended near or below parallel spins and wasn't followed up. DFT often gives a metal weak moments that the real one lacks, so this one's may not be real."]}, "run_times": {"relaxation_and_ground_state": ["The learned potential PET-MAD, first guess at the structure, which DFT may not use (18 atoms): 12 s on 4 vCPUs (AMD EPYC).", "r²SCAN single point (18 atoms, 3×3×3 k-mesh, spin-polarised): 35 s on 4 vCPUs (AMD EPYC).", "r²SCAN single point, 10 runs (18 atoms): from 9 s (90 k-points, light settings) to 62 s (90 k-points, spin-polarised, light settings) on 16 vCPUs, summing to 5.0 min.", "r²SCAN relaxation, 2 runs (18 atoms, 90 k-points, 5 steps): 14 s and 41 s (spin-polarised) on 16 vCPUs (AMD EPYC).", "r²SCAN single point with band energies (18 atoms, 240 k-points, bands at 184 k-points, spin-polarised): 88 s on 16 vCPUs (AMD EPYC).", "Together these used 2.0 vCPU-hours."]}}